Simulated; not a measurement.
{"formula": "Ca3PdAg2", "space_group": "Cmmm", "property": "electric field gradients and quadrupole couplings", "method": {"name": "r²SCAN", "program": "dft", "known_error": "In our tests on 74 crystals, 83 quadrupole couplings of various elements lay typically 10% from the measured ones, and within 25% four times in five, though small ones can be far off."}, "caution": "Some of these results are doubtful; see the notes after them.", "values": {"sites": null}, "structure": {"cell": {"a": 5.109, "b": 15.321, "c": 7.304}, "sites": [["Ca", "4k", 0, 0, 0.2431], ["Ca", "8n", 0, 0.3298, 0.2385], ["Pd", "4i", 0, 0.1636, 0], ["Ag", "2b", 0.5, 0, 0], ["Ag", "2c", 0.5, 0, 0.5], ["Ag", "4j", 0, 0.1658, 0.5]], "relaxed_in": "r²SCAN", "starting_structure": "a calculated one from the Alexandria database"}, "ground_state": {"method": "r²SCAN", "program": "dft", "energy_above_hull_meV_per_atom": 28, "magnetic_order": "none"}, "notes_on_the_results": {"notes": ["The gradients are for atoms at rest. Vzz is the tensor's principal value of largest size, in 10²¹ V/m², and η its asymmetry. C_Q is the size of eQVzz/h, for ⁴³Ca, which has spin 7/2 and Q = −40.8 mb (Stone, IAEA, INDC(NDS)-0833, 2021). A site's number counts its element's sites in the structure's order. None is given as a value, since a gradient at Ca didn't settle.", "The gradient at Ca1 didn't settle, since its Vzz of about −0.36 changes by 0.15 on a coarser mesh of k-points.", "The gradient at Ca2 didn't settle, since its Vzz of about +0.27 changes by 0.14 on a coarser mesh of k-points.", "Vzz at other sites: Pd +0.23, Ag1 −0.80, Ag2 +0.67 (with η = 0.96, so of unsure sign), Ag3 +0.90 (with η = 0.89, so of unsure sign). Vzz at Pd and Ag is unsure, since it changes much with the k-points.", "At another element's site that isn't called unsure, a coarser mesh of k-points may change the gradient by up to a quarter, or by 0.04 × 10²¹ V/m² where it is small."]}, "run_times": {"this_property": ["r²SCAN single point with electric field gradients, 2 runs (12 atoms): 16 s (320 k-points) and 27 s (648 k-points) on 16 vCPUs (Intel Xeon)."]}}